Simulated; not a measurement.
{"formula": "Na3Li2AlSi2O8", "space_group": "Cmce", "property": "orbital make-up of the electronic states", "method": {"name": "r²SCAN, with Löwdin's projections of the states", "program": "our DFT code", "known_error": "In our tests on 61 crystals, our DFT code and VASP agreed within 0.05 eV on a centre and 1 point on a share nine times in ten, but another choice of orbitals often changes a share by 10 to 60% of itself, and typically moves a centre by 0.1 eV, or by 0.3 for an early metal's d and 0.7 for a metal's p."}, "notes": ["Our DFT code projects the states on free atoms' orbitals, made orthogonal by Löwdin's method, and our own script averages over energy, so counts and shares are approximate.", "A shell's centre is the mean energy of the middle 80% of its filled states, over all its element's atoms, and its marks are the means around their 10% and 90% points. Its count includes its share of the bonds, so a formally empty shell has one too.", "What a shell has below the lowest energy that is counted, as in the 2s bands of N, O and F, is left out, so its count can be short.", "Energies are from the valence-band top, and states are counted down to −12 eV. A shell may have gaps between its marks, so its centre is a mean and needn't be a level. Weight in a distant band can pull a mark far out, and the centre too.", "The shares of the highest filled and the lowest empty state are means over any states that are degenerate with them. Those within 0.3 eV can differ, since a flatter band nearby can outweigh that state.", "The remaining notes are on the crystal's structure and ground state.", "The gap in r²SCAN is typically 20 to 30% too narrow, by our tests."], "caution": "Some of these results are doubtful; see the notes after them.", "values": {"filled_shells": {"Al 3p": {"electrons_per_atom": 0.7, "centre_eV": -4.04, "lower_mark_eV": -6.1, "upper_mark_eV": -2.1}, "Si 3p": {"electrons_per_atom": 0.9, "centre_eV": -3.63, "lower_mark_eV": -5.2, "upper_mark_eV": -1.6}, "O 2p": {"electrons_per_atom": 5.3, "centre_eV": -2.16, "lower_mark_eV": -5.1, "upper_mark_eV": -0.4}}, "shares_within_0.3_eV_of_the_valence_band_top_percent": {"O 2p": 97, "Si 3p": 1, "the rest": 2}, "shares_within_0.3_eV_of_the_conduction_band_bottom_percent": {"O 2p": 3, "the rest": 96}, "shares_of_the_highest_filled_state_percent": {"O 2p": 98, "Si 3p": 1, "the rest": 1}, "shares_of_the_lowest_empty_state_percent": {"O 2p": 1, "the rest": 99}}, "structure": {"cell": {"a": 14.016, "b": 14.638, "c": 7.096}, "sites": [["Na", "8d", 0.1211, 0, 0], ["Na", "8e", 0.25, 0.1511, 0.25], ["Na", "8f", 0, 0.135, 0.7508], ["Li", "16g", 0.0942, 0.2418, 0.0128], ["Al", "8d", 0.337, 0, 0], ["Si", "8e", 0.25, 0.3446, 0.25], ["Si", "8f", 0, 0.0978, 0.2837], ["O", "8f", 0, 0.133, 0.0678], ["O", "8f", 0, 0.1713, 0.4488], ["O", "16g", 0.0943, 0.029, 0.3046], ["O", "16g", 0.1547, 0.2171, 0.7647], ["O", "16g", 0.2422, 0.0886, 0.561]], "relaxed_in": "r²SCAN", "starting_structure": "a calculated one from the Materials Project"}, "ground_state": {"method": "r²SCAN", "program": "our DFT code", "energy_above_hull_meV_per_atom": 4, "magnetic_order": "none"}, "notes_on_the_results": {"notes": ["The rest of the states lies in shells that aren't named, such as most elements' outer s, or in no orbital, as between the atoms. At the conduction-band bottom it is so large that the named shells are a poor description. Most metals' empty p shells aren't projected on, so their neighbours' counts and shares take in part of that weight."]}, "run_times": {"this_property": ["Our DFT code, r²SCAN single point with density of states (64 atoms, 36 k-points, 288-point k-mesh for the density of states): 2.0 min on 16 vCPUs (AMD EPYC)."]}}